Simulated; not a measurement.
{"formula": "C5H5BF3NO", "space_group": "P-1", "property": "band gap under pressure", "method": {"name": "r²SCAN+rVV10, from cells of slightly less and more volume with the shape and atoms relaxed, at 0 K", "program": "dft", "known_error": "In our tests of r²SCAN on nine mostly stiff crystals without moments, the gap's dE/d ln V was on average 1.0 eV from the measured one and its dE/dP 7 meV per GPa, though a soft crystal's error per GPa can be many times that."}, "notes": ["Its molecules, chains or layers are only weakly bound to one another, so the modulus, and any slope per GPa, is rough.", "The remaining notes are on the crystal's structure and ground state.", "In a crystal of molecules, the gap in r²SCAN+rVV10 was typically 35 to 45% narrower than by G₀W₀ in our tests."], "structure": {"cell": {"a": 4.496, "b": 7.669, "c": 8.907, "alpha": 97.14, "beta": 93.4, "gamma": 95.02}, "sites": [["C", "2i", 0.0142, 0.196, 0.2817], ["C", "2i", 0.1294, 0.7045, 0.6048], ["C", "2i", 0.1942, 0.0617, 0.2985], ["C", "2i", 0.2324, 0.6117, 0.8294], ["C", "2i", 0.2842, 0.5849, 0.6749], ["H", "2i", 0.0227, 0.2141, 0.0449], ["H", "2i", 0.1143, 0.7203, 0.4859], ["H", "2i", 0.2375, 0.0264, 0.412], ["H", "2i", 0.3089, 0.5433, 0.9208], ["H", "2i", 0.4181, 0.4869, 0.6242], ["B", "2i", 0.4839, 0.8215, 0.2083], ["O", "2i", 0.3134, 0.9801, 0.1869], ["N", "2i", 0.0565, 0.7424, 0.8542], ["F", "2i", 0.28, 0.6728, 0.1835], ["F", "2i", 0.3071, 0.1835, 0.8996], ["F", "2i", 0.3804, 0.1583, 0.6455]], "relaxed_in": "r²SCAN+rVV10", "starting_structure": "a measured one from the Crystallography Open Database"}, "values": {"gap_slope_with_pressure_meV_per_GPa": -123, "gap_slope_with_log_volume_eV": 1.7, "least_direct_gap_slope_with_log_volume_eV": 1.39, "hydrostatic_bulk_modulus_GPa": 13.8}, "ground_state": {"method": "r²SCAN+rVV10", "program": "dft", "energy_above_hull_meV_per_atom": 218, "band_gap_eV": 2.71, "magnetic_order": "none"}, "notes_on_the_results": {"notes": ["With 2% less and more volume (steps of 0.02 in ln V), and the shape and atoms relaxed, the pressure changes by +0.30 and −0.25 GPa, which is a bulk modulus of 13.8 GPa. Each 1% of volume changes a by 0.31%, b by 0.37% and c by 0.35%, and the angles too.", "The r²SCAN+rVV10 gap changes by −34 meV when squeezed and by +34 meV when stretched, so dE/d ln V is 1.70 eV and dE/dP is −123.3 meV per GPa.", "The least direct gap changes by −29 meV when squeezed and by +27 meV when stretched, so its dE/d ln V is 1.39 eV and its dE/dP is −101.1 meV per GPa.", "The remaining notes are on the crystal's structure and ground state.", "Its volume ends 7% smaller than in the measured structure from which it began. The calculation leaves out thermal and zero-point expansion."]}, "run_times": {"this_property": ["r²SCAN+rVV10 relaxation in a fixed cell, 11 runs (32 atoms, 140 k-points): from 15 s (1 step) to 66 s (9 steps) on 16 vCPUs, summing to 7.8 min.", "r²SCAN+rVV10 single point with band energies, 3 runs (32 atoms): from 7 s (36 k-points, bands at 64 k-points) to 25 s (30 k-points, bands at 87 k-points) on 16 vCPUs, summing to 40 s.", "Together these used 2.3 vCPU-hours."]}}